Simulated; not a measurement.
{"title": "Sn dissolved in MoP", "series": ["Guests in MoP, between the sites", "Guests in MoP, on the Mo site", "Guests in MoP, on the P site", "Sn in conducting borides, oxides and phosphides, between the sites", "Sn in conducting borides, oxides and phosphides, on a metal's site", "Sn in conducting borides, oxides and phosphides, on a non-metal's site"], "method": "Plane-wave PAW DFT in our DFT code, in a neutral periodic cell of the ideal crystal, of fixed size, at 0 K, with no zero-point energy or spin–orbit coupling. The learned potential PET-OMat-S 1.0 proposed starting structures, and gives none of the values. r²SCAN relaxed them with quicker settings: a 2×2×2 k-mesh, a smearing of 0.2 eV, coarser grids, larger cores for a host's late metals, and plane waves that fade out around 390 eV. r²SCAN's energies are single points at those structures, on a 5×5×5 mesh (interpolated from a coarser one) with that cutoff at 450 eV and a search for lower electronic and magnetic states, and are extrapolated from a smearing of 0.1 eV to none. PBEsol, RPBE and optB86b-vdW gave single points on the coarse mesh, with spin only where r²SCAN has moments and with those structures stretched to each one's own lattice, and take r²SCAN's correction for the mesh.", "definitions": "A solution energy is that of putting one guest atom in the crystal, and is positive where that costs energy. The guest comes from white (β) Sn. A removed host atom goes to a reservoir at either of two limits. Each is where the host meets that pure element (body-centred cubic Mo; black P) or, if that comes first, where the other element's vacancies cost nothing. Each method has its own limits, which are named as in r²SCAN. These are outer bounds, which ignore antisites, the host's other compounds and any that the guest would form. A relaxation volume is by how much the defect would swell the crystal at a fixed shape (which the bulk modulus also assumes), from the cell's pressure. The strain energy is roughly what that swelling would take off the solution energy, and hasn't been taken off. A route's highest saddle includes the making of any vacancy, and so is its activation energy in equilibrium, along its easiest direction. Routes and sites that aren't listed aren't compared, and may be lower.", "known_errors": "These solution energies haven't been checked against measurements. Interstitials' barriers in compounds haven't been checked against measurements. In compounds, activation energies were on average 51% off the measured ones, and 9 of 10 were too high. That misses our mark for the values. In tests, a final mesh 1.6 times as dense moved 9 solution energies by 0.03 eV on average (0.9% of their size, and 0.06 eV at most). Cells of twice the size moved 15 solution energies by 0.05 eV on average (1.4% of their size, and 0.19 eV at most). VASP in our DFT code's place moved 9 solution energies by 0.01 eV on average (0.3% of their size, and 0.03 eV at most).", "doubts": ["Some of these results are doubtful; see the notes after them."], "host": {"name": "MoP", "structure": "WC type", "space_group": "P-6m2 (187)", "r²SCAN lattice constants, Å": [3.236, 3.236, 3.181], "r²SCAN bulk modulus, GPa": 233, "supercell": "128 sites, at least 12.73 Å from their images", "formation energy, eV per atom": {"r²SCAN": -0.71, "PBEsol": -0.76, "RPBE": -0.63, "optB86b-vdW": -0.69}, "r²SCAN mean Bader charges, e": {"Mo": 0.81, "P": -0.81}, "r²SCAN chemical potentials, in eV from the pure elements'": {"Mo-rich": {"Mo": 0.0, "P": -1.41}, "P-rich": {"Mo": -1.41, "P": 0.0}}}, "sites": {"on the Mo site": {"solution energy, eV": {"against pure Mo": {"r²SCAN": 4.99, "PBEsol": 4.97, "RPBE": 4.78, "optB86b-vdW": 4.86}, "Mo-rich": {"r²SCAN": 4.99, "PBEsol": 4.97, "RPBE": 4.78, "optB86b-vdW": 4.86}, "P-rich": {"r²SCAN": 3.58, "PBEsol": 3.45, "RPBE": 3.53, "optB86b-vdW": 3.49}}, "agreement": "r²SCAN, PBEsol, RPBE and optB86b-vdW put its value against pure Mo from 4.78 to 4.99 eV, a spread of 4% of r²SCAN's value.", "in r²SCAN": {"guest's nearest atoms' distances, Å": {"P": [2.61, 2.61, 2.61, 2.61, 2.61, 2.61], "Mo": [3.2, 3.2, 3.25, 3.25, 3.25, 3.26, 3.26, 3.26]}, "guest's Bader charge, e": 0.95, "guest's Bader volume, Å³": 15.4, "guest's moment, μB": 0.0, "relaxation volume, Å³": 11.1, "those distances in the perfect crystal, Å": {"P": [2.45, 2.45, 2.45, 2.45, 2.45, 2.45], "Mo": [3.18, 3.18]}, "guest's distance from the site, Å": 0.01, "largest move of a host atom, Å": 0.16, "strain energy of the fixed cell, eV": 0.05, "atoms around the guest (x y z from it, Å)": "P -1.70 -0.99 1.71; P -1.70 -0.99 -1.71; P 0.01 1.97 1.71; P 0.01 1.97 -1.71; P 1.71 -0.99 1.70; P 1.71 -0.99 -1.71; Mo 0.01 0.00 3.20; Mo 0.01 0.00 -3.20; Mo -3.25 0.01 0.00; Mo -1.62 2.81 0.00; Mo -1.62 -2.82 0.00; Mo 1.64 2.82 0.00; Mo 1.63 -2.82 0.00; Mo 3.26 0.00 0.00"}}, "on the P site": {"solution energy, eV": {"against pure P": {"r²SCAN": 3.15, "PBEsol": 3.2, "RPBE": 3.04, "optB86b-vdW": 3.08}, "Mo-rich": {"r²SCAN": 1.74, "PBEsol": 1.67, "RPBE": 1.79, "optB86b-vdW": 1.71}, "P-rich": {"r²SCAN": 3.15, "PBEsol": 3.2, "RPBE": 3.04, "optB86b-vdW": 3.08}}, "agreement": "r²SCAN, PBEsol, RPBE and optB86b-vdW put its value against pure P from 3.04 to 3.20 eV, a spread of 5% of r²SCAN's value.", "in r²SCAN": {"guest's nearest atoms' distances, Å": {"Mo": [2.61, 2.61, 2.61, 2.61, 2.61, 2.61], "P": [3.14, 3.14, 3.25, 3.25, 3.25, 3.25, 3.25, 3.25]}, "guest's Bader charge, e": 0.07, "guest's Bader volume, Å³": 17.0, "guest's moment, μB": 0.0, "relaxation volume, Å³": 10.2, "those distances in the perfect crystal, Å": {"Mo": [2.45, 2.45, 2.45, 2.45, 2.45, 2.45], "P": [3.18, 3.18]}, "guest's distance from the site, Å": 0.0, "largest move of a host atom, Å": 0.16, "strain energy of the fixed cell, eV": 0.04, "atoms around the guest (x y z from it, Å)": "Mo -1.74 1.00 1.66; Mo -1.74 1.00 -1.66; Mo 0.00 -2.01 1.66; Mo 0.00 -2.01 -1.66; Mo 1.74 1.00 -1.66; Mo 1.74 1.00 1.66; P 0.00 0.00 3.14; P 0.00 0.00 -3.14; P 1.62 -2.82 0.00; P 3.25 0.01 0.00; P -1.62 -2.82 0.00; P 1.63 2.81 0.00; P -3.25 0.01 0.00; P -1.63 2.81 0.00"}}, "added, as an interstitial": {"solution energy, eV": {"r²SCAN": 7.63, "PBEsol": 7.49, "RPBE": 7.29, "optB86b-vdW": 7.42}, "agreement": "r²SCAN, PBEsol, RPBE and optB86b-vdW put it from 7.29 to 7.63 eV, a spread of 4% of r²SCAN's value.", "in r²SCAN": {"form": "The guest is on a site of P, 0.05 Å from its centre. An atom of P (2.6 Å from the guest) lies off the sites, 2.19 Å from an atom of Mo.", "guest's nearest atoms' distances, Å": {"P": [2.56, 3.12, 3.2, 3.22, 3.22, 3.32, 3.33], "Mo": [2.58, 2.59, 2.62, 2.62, 2.72, 2.72]}, "guest's Bader charge, e": 0.17, "guest's Bader volume, Å³": 16.6, "guest's moment, μB": 0.0, "relaxation volume, Å³": 27.5, "atoms around the guest (x y z from it, Å)": "P 0.00 1.93 1.69; Mo 0.00 -1.99 -1.65; Mo 0.00 -1.97 1.68; Mo -1.75 1.06 -1.64; Mo 1.75 1.06 -1.64; Mo -1.95 0.89 1.67; Mo 1.95 0.88 1.67; P 0.00 0.05 -3.11; P 0.00 -0.04 3.20; P -1.62 -2.78 0.01; P 1.63 -2.78 0.01; P -3.32 0.01 -0.06; P 3.33 0.01 -0.06; P -1.67 2.90 0.00; P 1.67 2.90 0.00", "strain energy of the fixed cell, eV": 0.3}}}, "compared": {"Mo-rich": {"lowest of these sites": {"r²SCAN": "P site", "PBEsol": "P site", "RPBE": "P site", "optB86b-vdW": "P site"}, "each route's highest saddle over the guest on its lowest site, eV": {"as an interstitial": {"r²SCAN": 9.01, "PBEsol": 9.05, "RPBE": 8.68, "optB86b-vdW": 8.87}, "by Mo vacancies": {"r²SCAN": 8.82, "PBEsol": 9.08, "RPBE": 8.18, "optB86b-vdW": 8.61}, "by P vacancies": {"r²SCAN": 3.87, "PBEsol": 3.77, "RPBE": 3.52, "optB86b-vdW": 3.81}}, "lowest of these routes": {"r²SCAN": "by P vacancies", "PBEsol": "by P vacancies", "RPBE": "by P vacancies", "optB86b-vdW": "by P vacancies"}}, "P-rich": {"lowest of these sites": {"r²SCAN": "P site", "PBEsol": "P site", "RPBE": "P site", "optB86b-vdW": "P site"}, "each route's highest saddle over the guest on its lowest site, eV": {"as an interstitial": {"r²SCAN": 7.59, "PBEsol": 7.53, "RPBE": 7.42, "optB86b-vdW": 7.5}, "by Mo vacancies": {"r²SCAN": 4.58, "PBEsol": 4.51, "RPBE": 4.42, "optB86b-vdW": 4.5}, "by P vacancies": {"r²SCAN": 5.28, "PBEsol": 5.3, "RPBE": 4.78, "optB86b-vdW": 5.18}}, "lowest of these routes": {"r²SCAN": "by Mo vacancies", "PBEsol": "by Mo vacancies", "RPBE": "by Mo vacancies", "optB86b-vdW": "by Mo vacancies"}}}, "notes_on_the_results": {"doubts": ["The route by Mo vacancies has doubts, which its own record lists."]}, "run_times": ["r²SCAN relaxation of the perfect supercell, in our DFT code (128 atoms): 72 s on 16 vCPUs (AMD EPYC).", "r²SCAN single points at the full cutoff, on the fine mesh with a search for lower electronic states, and on the coarse mesh, in our DFT code (128 atoms): 1,116 s on 16 vCPUs (Intel Xeon).", "single points in PBEsol, RPBE, optB86b-vdW, in our DFT code (128 atoms): 131 s on 8 vCPUs (AMD EPYC).", "relaxations of a reference crystal or molecule in each functional, in our DFT code, 8 runs (1 to 8 atoms): 5 to 62 s each on 8 vCPUs (AMD EPYC).", "a search for single sites' forms with the learned potential PET-OMat-S 1.0, which only proposes structures, 2 runs (128 atoms): 65 to 96 s each on 4 vCPUs (AMD EPYC).", "r²SCAN relaxations of one site, in our DFT code, 2 runs (128 atoms): 109 to 168 s each on 8 vCPUs (AMD EPYC 9755).", "r²SCAN single points at the full cutoff, on the fine mesh with a search for lower electronic states, and on the coarse mesh, in our DFT code, 6 runs (128 to 129 atoms): 33 to 41 s each on one H100.", "single points in PBEsol, RPBE, optB86b-vdW, in our DFT code, 3 runs (128 to 129 atoms): 12 to 25 s each on one H100.", "a search for forms and paths with the learned potential PET-OMat-S 1.0, which only proposes structures (129 atoms): 1,898 s on 8 vCPUs (Intel Xeon).", "a stretch of the search for the lowest path, which is many r²SCAN relaxations and elastic bands, in our DFT code (129 atoms): 656 s on one H100."]}